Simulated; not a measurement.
{"formula": "Ga2Se2S", "space_group": "Cc", "property": "second-order optical susceptibility", "method": {"name": "r²SCAN perturbation theory to third order, for the electrons at low frequency with the ions held", "program": "The DFT code, with our own scripts for the figures over directions", "known_error": "In our tests on 17 crystals with gaps over 1.5 eV in r²SCAN, a main entry was typically 15% from the one measured with infrared light and at worst 3 times it, in NaNO₂, and small entries were far rougher."}, "notes": ["The response has local fields but no excitons, and keeps r²SCAN's own gap, which is about 1.6 eV on its k-mesh, though a mesh can miss the band edges.", "d is half of χ⁽²⁾, in Voigt's notation with x along a, y along b and z normal to both. Symmetry, and Kleinman's at low frequency, gives the entries that aren't listed, and all change sign in the inverted crystal.", "A powder's d is Kurtz and Perry's root mean square over orientations, which ignores phase matching. The largest d is a size, without its sign.", "The remaining notes are on the crystal's structure and ground state.", "The gap in r²SCAN is typically 20 to 30% too narrow, by our tests."], "values": {"powder_d_pm_per_V": 14.6, "largest_d_with_pump_and_harmonic_polarised_alike_pm_per_V": 24.0, "light_polarised_for_that_d": "at θ = 9° from z and φ = 0° from x", "d_pm_per_V": {"d33": -22.3, "d31": 13.8, "d32": 11.4, "d13": -7.7, "d11": -6.5, "d12": -0.17}, "refractive_indices_for_light_polarised": {"at θ = 74° from z and φ = 0° from x": 2.459, "along b": 2.514, "at θ = 16° from z and φ = 180° from x": 2.527}, "miller_ratio_pm_per_V": 0.101}, "structure": {"cell": {"a": 11.568, "b": 6.802, "c": 7.22, "beta": 120.88}, "sites": [["Ga", "4a", 0, 0.061, 0], ["Ga", "4a", 0.1659, 0.4024, 0.4962], ["Se", "4a", 0.0278, 0.4108, 0.1043], ["Se", "4a", 0.209, 0.0944, 0.6601], ["S", "4a", 0.3668, 0.4253, 0.1241]], "relaxed_in": "r²SCAN", "starting_structure": "a calculated one from the Open Quantum Materials Database"}, "ground_state": {"method": "r²SCAN", "program": "dft", "energy_above_hull_meV_per_atom": 8, "magnetic_order": "none"}, "notes_on_the_results": {"notes": ["Miller's ratio is the powder's d over the cube of the mean linear susceptibility. The run bounds its own numerical error at 0.02 pm/V in an entry of d."]}, "run_times": {"this_property": ["r²SCAN DFPT Raman tensors and χ⁽²⁾ with their ground state (10 atoms, 4×4×4 k-mesh, 6×6×6 k-mesh for the density and further k-points of its own for the field's response): 12 min on 16 vCPUs (Intel Xeon)."]}}